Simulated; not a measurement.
{"formula": "TiMo2AlC2", "space_group": "P6_3/mmc", "property": "Bader charges", "method": {"name": "r²SCAN, with Bader's analysis of the density", "program": "our DFT code", "known_error": "In our tests on over 100 crystals, our DFT code's and VASP's mean charges of an element differed by 0.01 e in the median, and by about 0.3 e at most, in perchlorates, where our DFT code's match a calculation with all the electrons."}, "notes": ["A Bader charge is not an oxidation state: in a salt it's usually smaller, and in an alloy it also counts how the atoms share the space.", "Our own script averages the atoms' charges, and gives any maximum of the density on a bond between two like atoms of a non-metal or metalloid to those atoms.", "Electrons between the atoms, as in an electride, count as an atom's unless the density has a maximum there."], "structure": {"cell": {"a": 2.988, "c": 18.741}, "sites": [["Ti", "2a", 0, 0, 0], ["Mo", "4f", "1/3", "2/3", 0.1336], ["Al", "2b", 0, 0, 0.25], ["C", "4f", "1/3", "2/3", 0.5684]], "relaxed_in": "r²SCAN", "starting_structure": "a calculated one from the Open Quantum Materials Database"}, "values": {"mean_charges_e": {"Ti": 1.75, "Mo": 0.48, "Al": 0.5, "C": -1.6}, "mean_basin_volumes_Å3": {"Ti": 7.6, "Mo": 15.5, "Al": 13.1, "C": 10.4}}, "ground_state": {"method": "r²SCAN", "program": "our DFT code", "energy_above_hull_meV_per_atom": 5, "magnetic_order": "none"}, "run_times": {"this_property": ["Our DFT code, r²SCAN single point with Bader charges (12 atoms, 867 k-points): 28 s on 4 vCPUs (AMD EPYC)."]}}